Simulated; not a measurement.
{"formula": "TiCr2", "space_group": "P6_3/mmc", "property": "a first look at the mean thermal expansion and, from orthorhombic up, each axis's", "method": {"name": "quasi-harmonic phonons in a learned potential, starting from the crystal as relaxed in r²SCAN", "program": "the learned potential PET-MAD", "settings": {"potential": "PET-MAD"}, "run_in": "PET-MAD", "by_quantity": ["bulk modulus: PET-MAD, Reuss's bound at 300 K, on a structure that the potential relaxed and DFT didn't", "Grüneisen parameter: PET-MAD, quasi-harmonic to first order, on a structure that the potential relaxed and DFT didn't, at 300 K", "heat capacity: PET-MAD, quasi-harmonic to first order, at constant pressure, on a structure that the potential relaxed and DFT didn't, at 300 K", "linear thermal expansion: PET-MAD, quasi-harmonic to first order, on a structure that the potential relaxed and DFT didn't, at 300 K; a mean over directions", "mean linear thermal expansion: PET-MAD, quasi-harmonic to first order, on a structure that the potential relaxed and DFT didn't; a mean over directions"], "in_general": "The potential, not DFT, relaxes the crystal, whose phonons are calculated with it pulled and pushed. Grüneisen's relation gives the expansion, at the volume of 0 K. A potential's phonons can change erratically with strain. Which axis expands most is often wrong. The potential gives the forces and stresses. Our own scripts relax the crystal and take its compliance and force constants by finite differences, phonopy interpolates those, and the scripts sum over the modes.", "caveats": ["This first-order formula was chosen here over the full quasi-harmonic one because it matched measured expansions better, and this crystal may have been among those compared."]}, "notes": ["Thermal expansion, quasi-harmonic to first order, in the learned potential PET-MAD, which learned r²SCAN. The potential itself relaxed the crystal, to 13.34 Å³ per atom, and every value here is for that structure, which DFT didn't relax. The phonons are on a dense mesh, with the crystal pulled and pushed a little. The axes are those of its cell in P6_3/mmc, with a = 4.87 and c = 7.80 Å. The values along them are very unsure: the length of our pulls alone can part two equivalent directions by 10 × 10⁻⁶/K, as it did when hcp Zr was treated as orthorhombic. It leaves out electrons, spins, defects, melting and other changes of phase, and any anharmonicity beyond the modes' shift with strain."], "structure": {"cell": {"a": 4.856, "c": 7.784}, "sites": [["Ti", "4f", "1/3", "2/3", 0.0604], ["Cr", "2a", 0, 0, 0], ["Cr", "6h", 0.8301, 0.6602, 0.25]], "relaxed_in": "r²SCAN", "starting_structure": "a measured one from the Crystallography Open Database"}, "values": {"mean_linear_thermal_expansion_at_300_K_by_a_learned_potential_in_10⁻⁶/K": 6.6, "mean_linear_thermal_expansion_from_300_to_1000_K_by_a_learned_potential_in_10⁻⁶/K": 7.2, "mean_Grüneisen_parameter_at_300_K_by_a_learned_potential": 1.15, "thermal_pressure_coefficient_at_300_K_by_a_learned_potential_in_MPa/K": 3.2, "Reuss_bulk_modulus_at_300_K_by_a_learned_potential_in_GPa": "161.0 (and 162.1 at 0 K without vibrations)", "heat_capacity_at_constant_pressure_at_300_K_by_a_learned_potential_in_J/(K·mol_of_atoms)": 22.7, "thermal_expansion_along_a_at_300_K_by_a_learned_potential_in_10⁻⁶/K": 2.5, "thermal_expansion_along_b_at_300_K_by_a_learned_potential_in_10⁻⁶/K": 2.5, "thermal_expansion_along_c_at_300_K_by_a_learned_potential_in_10⁻⁶/K": 14.7}, "notes_on_the_results": {"notes": ["At 300 K the mean linear coefficient is 6.6 × 10⁻⁶/K: 2.5 across c and 14.7 along c. The mean coefficient is 3.0 at 100 K, 5.7 at 200 K, 6.9 at 400 K, 7.1 at 500 K, 7.3 at 700 K and 7.3 at 1000 K, and averages 7.2 from 300 to 1000 K. The modes and the stiffness are kept as at 0 K, so a real crystal's coefficient usually rises further when hot.", "At 300 K the coefficient is the mean Grüneisen parameter, 1.15, times the heat capacity, 2.79 J/(K cm³), over three times the bulk modulus, 161.5 GPa by Reuss's bound, all at the volume that zero-point motion gives at 0 K. The first two multiply to the thermal pressure coefficient, by which the pressure rises at fixed volume: 3.20 MPa/K.", "The lowest third of the modes, at 161 cm⁻¹ on average and with 64% of their kinetic energy on Cr, have a Grüneisen parameter of 0.85, and add 1.7 × 10⁻⁶/K to the mean coefficient. For the middle third (230 cm⁻¹, 62% on Cr) those are 1.03 and 2.0, and for the highest (289 cm⁻¹, 74% on Cr) 1.60 and 2.9.", "If the cell were held, the thermal pressure would grow by 2.75 across c and 4.03 along c, in MPa/K. The compliances that turn that into strain, at the volume of 0 K, are S₁₁ + S₁₂ = 4.38, S₁₃ = −2.36 and S₃₃ = 6.87 per TPa.", "Zero-point motion changes the static crystal's volume by +0.39%, and warming to 300 K by a further +0.36%. That takes the bulk modulus from the static crystal's 162.1 GPa to 161.0. The heat capacity at 300 K is 22.5 J/(K·mol of atoms) at constant volume, and 22.7 at constant pressure."], "on_the_method": {"caveats": ["The phonons are on a dense mesh, with the crystal pulled and pushed a little. The axes are those of its cell in P6_3/mmc, with a = 4.87 and c = 7.80 Å. The values along them are very unsure: the length of our pulls alone can part two equivalent directions by 10 × 10⁻⁶/K, as it did when hcp Zr was treated as orthorhombic. It leaves out electrons, spins, defects, melting and other changes of phase, and any anharmonicity beyond the modes' shift with strain."]}}, "run_times": {"this_calculation": ["The learned potential PET-MAD, relaxation (12 atoms): 11 s on 4 vCPUs (AMD EPYC).", "The learned potential PET-MAD, relaxation, and quasi-harmonic phonons in supercells (12-atom unit cell): 1.7 min on 4 vCPUs (AMD EPYC).", "Together these used 7.6 vCPU-minutes."]}}